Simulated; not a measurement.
{"formula": "BaCa5Te6", "space_group": "C2/m", "property": "point defect", "of": {"defect": "F on Te's site", "site": ["Te", "4i", 0.2622, 0, 0.7416]}, "method": {"name": "HSE06 supercell at one k-point, with the atoms held where r²SCAN+rVV10 left them after a search in PBEsol, and corrected for its size", "program": "VASP 6.6.1, with our DFT code for the band gap and the permittivities, and pydefect 0.10.1 for the correction"}, "notes": ["Charges from +1 to −1 were calculated, in a supercell of 48 atoms whose images lie 12.1 Å apart. There, at one mean-value k-point, away from Γ, VASP relaxed twelve defect structures with PBEsol, and then, with r²SCAN+rVV10, the best at each charge that the defect held. A relaxation stops, often at its first step in the second functional, once it is predicted to gain under 4 meV more in the first or 8 meV in the second, and that gain is counted. One that runs out of steps may have up to 50 meV left. The size correction (after Kumagai and Oba) uses a static permittivity of 11.7 to 12.0 by axis. Of two sites it is on the one that is lowest at a charge of +1, by 0.35 eV in PBEsol. Its other charges were started only there, and on another site its levels may differ.", "Only the nearest neighbours are listed, so longer bonds may be left out.", "The remaining notes are on the crystal's structure and ground state.", "The gap in r²SCAN+rVV10 is typically 20 to 30% too narrow, by our tests.", "With spin–orbit coupling a gap in r²SCAN+rVV10 is usually too narrow, so it needn't be nearer the real one than the gap without."], "caution": "Some of these results are doubtful; see the notes after them.", "values": {"host_band_gap_eV": 2.26, "stable_charges": [1, 0], "transition_levels": [{"charges": "+1/0", "above_valence_band_eV": null, "below_conduction_band_eV": null}]}, "structure": {"cell": {"a": 7.926, "b": 13.724, "c": 7.918, "beta": 109.57}, "sites": [["Ba", "2a", 0, 0, 0], ["Ca", "2d", 0, 0.5, 0.5], ["Ca", "4g", 0, 0.3323, 0], ["Ca", "4h", 0, 0.1632, 0.5], ["Te", "4i", 0.2622, 0, 0.7416], ["Te", "8j", 0.2391, 0.3257, 0.7414]], "relaxed_in": "r²SCAN+rVV10", "starting_structure": "a calculated one from the Alexandria database"}, "ground_state": {"method": "r²SCAN+rVV10", "program": "our DFT code", "energy_above_hull_meV_per_atom": 25, "magnetic_order": "none"}, "notes_on_the_results": {"notes": ["VASP then ran HSE06 on three of the defect's structures and on the perfect cell, with the atoms held. Those are the states that were stable in r²SCAN or might become so, and the hybrid hasn't tested any other charge. The valence-band top is the perfect cell's highest level, moved by r²SCAN's step from its k-point to the true top, and the gap of 2.3 eV is HSE06's by our DFT code. These values leave out spin–orbit coupling, which narrows the ground state's gap by 0.26 eV.", "A carrier that is widely spread in r²SCAN isn't shown to be localised in the hybrid. In so small a cell its exchange with itself and the size correction then make its level too deep, so that isn't settled.", "As the Fermi level rises through the gap, the defect's charge goes from +1 to 0. (+1/0) isn't settled, and came out 2.12 eV above the valence-band top and 0.14 eV below the conduction-band bottom. No negative state was found to be stable in the gap (though the crossing (0/−1) lies only 0.48 eV inside the conduction band).", "Counting from the valence-band top, the study from r²SCAN+rVV10's energies, in the same gap, has (+1/0) not settled.", "At a charge of +1, it has 2 Ca at 2.33 Å and 1 Ba at 2.78 Å, where Te had 5 Ca at 3.10 to 3.23 Å and 1 Ba at 3.37 Å (of which 3 Ca are now 3.93 to 4.43 Å away), and lies 1.3 Å off the site. At a charge of 0, with one unpaired electron and 67% of the atoms' spin on three Ca, one Ba and one F, it has 2 Ca at 2.26 Å and 1 Ba at 2.71 Å, where Te had 5 Ca at 3.10 to 3.23 Å and 1 Ba at 3.37 Å (of which 3 Ca are now 3.98 to 4.47 Å away), and lies 1.6 Å off the site.", "At a charge of 0 the structure wasn't relaxed in the hybrid, and may spread the electron too far in so polar a crystal, so its level may be deeper."], "on_the_method": {"known_error": "Twenty donors' levels were 0.13 eV from measured ones on average, but the eight deeper than 0.1 eV were 0.3 off and the worst 1.2."}}, "run_times": {"this_property": ["Our DFT code, r²SCAN single point, 2 runs (12 atoms): 14 s (3×3×3 k-mesh) and 36 s (96 k-points) on 4 vCPUs (AMD EPYC).", "Our DFT code, r²SCAN single point with band energies, 2 runs (12 atoms, 3×3×3 k-mesh): 14 s (bands at 52 k-points) and 16 s (bands at 80 k-points) on 16 vCPUs (AMD EPYC).", "Our DFT code, r²SCAN single point with band energies (12 atoms, 3×3×3 k-mesh, bands at 26 k-points): 26 s on 4 vCPUs (AMD EPYC).", "Our DFT code, HSE06 single point with band energies, 2 runs (12 atoms, 3×3×3 k-mesh): 2.3 min (bands at 1 k-point) and 3.0 min (bands at 3 k-points) on 16 vCPUs (Intel Xeon).", "Our DFT code, r²SCAN single point with band energies (12 atoms, 60 k-points, bands at 4 k-points): 8 s on 4 vCPUs (AMD EPYC).", "Our DFT code, r²SCAN DFPT Γ-point phonons, permittivity and Born charges with their ground state (12 atoms, 36 k-points, further k-points of its own for the field's response): 2.3 min on 16 vCPUs (Intel Xeon).", "pydefect, finite-size charge corrections, 16 runs: 1 to 3 s each on 4 vCPUs (AMD EPYC), summing to 27 s.", "Its runs, timed or not, include those on the perfect crystal, and the semilocal search for the defect's structures."]}}